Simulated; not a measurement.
{"formula": "NiWO4", "space_group": "P2_1/c", "property": "phonon spectrum", "method": {"name": "harmonic phonons by finite displacements in r²SCAN+U", "program": "Our DFT code for the forces and phonopy 4.13 for the interpolation, with our own scripts for the force constants and sums", "known_error": "In our tests of r²SCAN, 11 of 136 crystals with a measured structure had an imaginary mode, and in 7 crystals whose lowest mode was at 20i to 73i cm⁻¹, VASP's lay within 9 cm⁻¹ of it."}, "notes": ["The force constants are from frozen waves at 8 distinct wavevectors, on a superlattice that is at least 9 Å across.", "The LO–TO splitting is from Born charges and ε∞ found by perturbation theory in our DFT code with PBEsol+U, on the crystal as relaxed in PBEsol+U, with a U of 6.2 eV on Ni and 6.2 eV on W, so the longitudinal modes and the highest frequency are less sure than the rest.", "The zone's boundary is listed only where a wave doubles the cell.", "The dispersion's lines are in the reciprocal axes of the conventional cell, and run from Γ up to the wave that doubles the primitive cell. A point with * is interpolated, which is least sure for the lowest branches, and can make a real mode imaginary. At ζ = 0 the longitudinal modes have their shift for that direction. On a superlattice under 10 Å across, a low mode with * can be off by half or more, as one was in our test of HfVGe.", "A negative frequency is an imaginary one.", "Wavevectors q are in the reciprocal axes of the conventional cell.", "The values leave out spin–orbit coupling.", "The remaining notes are on the crystal's structure and ground state.", "In our tests on oxides of divalent Mn or Ni, the gap in r²SCAN with a U was mostly too narrow, by up to 1.8 eV.", "r²SCAN+U can choose the wrong magnetic order, or give one to a crystal that really has none."], "caution": "Some of these results are doubtful; see the notes after them.", "values": {"has_imaginary_modes": true, "most_imaginary_frequency_cm-1": -134, "most_imaginary_at": "Γ", "highest_frequency_cm-1": 917, "optical_frequencies_at_gamma_cm-1": [-134, -119, 132, 139, 153, 175, 219, 237, 254, 254, 278, 290, 295, 295, 298, 308, 315, 346, 364, 380, 443, 451, 463, 506, 547, 559, 571, 636, 665, 671, 711, 814, 916], "frequencies_at_zone_boundary_cm-1": {"q = (1/2, 0, 0)": [-110, -86, 120, 130, 145, 148, 160, 178, 201, 212, 216, 222, 239, 249, 268, 272, 296, 308, 323, 339, 374, 378, 403, 437, 459, 478, 516, 523, 556, 564, 638, 650, 734, 791, 827, 916], "q = (0, 1/2, 1/2)": [-95, -95, 146, 146, 159, 159, 187, 187, 200, 200, 218, 218, 251, 251, 272, 272, 294, 294, 352, 352, 380, 380, 405, 405, 455, 455, 510, 510, 550, 550, 708, 708, 724, 724, 878, 878], "q = (1/2, 1/2, 1/2)": [-95, -95, 98, 98, 124, 124, 157, 157, 214, 214, 267, 267, 272, 272, 278, 278, 315, 315, 340, 340, 370, 370, 371, 371, 448, 448, 523, 523, 566, 566, 679, 679, 729, 729, 879, 879], "q = (0, 0, 1/2)": [92, 92, 121, 121, 167, 167, 183, 183, 199, 199, 229, 229, 254, 254, 273, 273, 321, 321, 362, 362, 369, 369, 413, 413, 475, 475, 515, 515, 601, 601, 657, 657, 749, 749, 874, 874], "q = (1/2, 0, 1/2)": [100, 100, 144, 144, 156, 156, 169, 169, 198, 198, 251, 251, 260, 260, 284, 284, 312, 312, 333, 333, 361, 361, 403, 403, 462, 462, 515, 515, 607, 607, 685, 685, 738, 738, 880, 880], "q = (0, 1/2, 0)": [103, 103, 128, 128, 150, 150, 172, 172, 199, 199, 247, 247, 257, 257, 274, 274, 289, 289, 311, 311, 364, 364, 404, 404, 481, 481, 498, 498, 598, 598, 690, 690, 731, 731, 880, 880], "q = (1/2, 1/2, 0)": [108, 108, 133, 133, 152, 152, 176, 176, 199, 199, 247, 247, 254, 254, 293, 293, 303, 303, 340, 340, 382, 382, 389, 389, 475, 475, 492, 492, 602, 602, 677, 677, 721, 721, 874, 874]}, "dispersion_cm-1": {"(ζ, 0, 0)": {"ζ = 0": [-133, -119, 0, 0, 0, 132, 139, 155, 175, 222, 237, 254, 254, 290, 292, 295, 295, 301, 308, 346, 357, 364, 380, 443, 451, 497, 506, 547, 567, 571, 636, 671, 711, 801, 814, 916], "ζ = 1/4*": [-122, -99, 59, 70, 99, 153, 156, 166, 194, 207, 227, 239, 244, 275, 277, 287, 295, 312, 314, 338, 368, 370, 399, 438, 449, 486, 516, 534, 564, 566, 637, 656, 726, 795, 822, 916], "ζ = 1/2": [-110, -86, 120, 130, 145, 148, 160, 178, 201, 212, 216, 222, 239, 249, 268, 272, 296, 308, 323, 339, 374, 378, 403, 437, 459, 478, 516, 523, 556, 564, 638, 650, 734, 791, 827, 916]}, "(0, ζ, 0)": {"ζ = 0": [-134, 0, 0, 0, 97, 139, 147, 153, 177, 219, 242, 254, 278, 288, 294, 295, 299, 308, 315, 346, 363, 364, 393, 443, 455, 463, 506, 547, 559, 636, 654, 665, 711, 796, 814, 916], "ζ = 1/4*": [-45, 61, 88, 96, 117, 143, 154, 164, 179, 227, 240, 246, 270, 273, 285, 287, 293, 297, 309, 334, 364, 365, 391, 429, 468, 471, 498, 526, 572, 625, 667, 685, 710, 767, 846, 906], "ζ = 1/2": [103, 103, 128, 128, 150, 150, 172, 172, 199, 199, 247, 247, 257, 257, 274, 274, 289, 289, 311, 311, 364, 364, 404, 404, 481, 481, 498, 498, 598, 598, 690, 690, 731, 731, 880, 880]}, "(0, 0, ζ)": {"ζ = 0": [-119, 0, 0, 0, 119, 132, 139, 163, 175, 237, 240, 254, 270, 290, 295, 295, 299, 302, 308, 346, 364, 380, 409, 443, 451, 482, 506, 547, 571, 635, 636, 671, 711, 775, 814, 916], "ζ = 1/4*": [-24, 54, 70, 106, 138, 145, 152, 158, 186, 228, 239, 249, 264, 266, 279, 287, 311, 316, 334, 352, 366, 380, 407, 434, 458, 488, 501, 535, 582, 617, 650, 665, 724, 769, 832, 907], "ζ = 1/2": [92, 92, 121, 121, 167, 167, 183, 183, 199, 199, 229, 229, 254, 254, 273, 273, 321, 321, 362, 362, 369, 369, 413, 413, 475, 475, 515, 515, 601, 601, 657, 657, 749, 749, 874, 874]}}, "density_of_states": {"bin_width_cm-1": 50, "percent_of_modes": [1, 3, 8, 10, 8, 13, 9, 9, 3, 6, 5, 4, 2, 5, 4, 2, 1, 4, 1], "percent_imaginary": 2.3}, "mean_frequency_cm-1": null, "zero_point_energy_meV_per_atom": null, "vibrational_entropy_J_per_K_mol_atoms": null, "isochoric_heat_capacity_J_per_K_mol_atoms": null}, "measured": ["Measured on NiWO4 (wolframite, monoclinic P2/c): highest zone-centre phonon 890 cm⁻¹ (powder, Raman spectroscopy).", "Measured on NiWO4 (P2/c): highest zone-centre phonon 887 cm⁻¹ (powder, Raman scattering).", "Measured on NiWO4 (wolframite, monoclinic, P2/c): highest zone-centre phonon 891 cm⁻¹ (powder, Raman)."], "structure": {"cell": {"a": 5.531, "b": 4.684, "c": 5.539, "beta": 114.06}, "sites": [["Ni", "2a", 0, 0, 0], ["W", "2d", 0.5, 0, 0.5], ["O", "4e", 0.1769, 0.1879, 0.3755], ["O", "4e", 0.3634, 0.7121, 0.6727]], "relaxed_in": "r²SCAN+U (U = 2.4 eV on Ni and 3 eV on W)", "starting_structure": "a calculated one from the Alexandria database"}, "ground_state": {"method": "r²SCAN+U", "program": "our DFT code", "energy_above_hull_meV_per_atom": 88, "magnetic_order": "antiferromagnetic"}, "notes_on_the_results": {"notes": ["There are imaginary modes at 4 of the 8 wavevectors that were calculated. The lowest calculated mode is 134i cm⁻¹ at Γ. It has 42% of its kinetic energy on O, 41% on W and 17% on Ni, and moves the atoms mostly along c. O moves furthest. So the crystal would distort at 0 K, unless zero-point motion prevents it. Heat can make such a structure stable, which harmonic phonons can't show.", "The optical frequencies at Γ are without the shift of the longitudinal modes, which takes none above the highest.", "The sums over the modes don't count as values, since they need every mode to be real. With every imaginary mode, which is 2.3% of all, taken as a real one of the same size, the sums over the zone give a mean frequency of 375 cm⁻¹, a zero-point energy of 69.8 meV per atom, and at 298 K an entropy of 18.8 and a heat capacity of 18.7 J/(K·mol of atoms). The lowest gap in the spectrum runs from 803 to 814 cm⁻¹.", "The forces are those of its calculated antiferromagnetic order at 0 K.", "The remaining notes are on the crystal's structure and ground state.", "The crystal lies 88 meV per atom above another structure of this formula, a measured one (COD 8103678) in space group P2/c."]}, "run_times": {"this_property": ["Our DFT code, r²SCAN+U single point, 92 runs (spin-polarised): from 21 s (24 atoms, 96 k-points) to 2.2 min (48 atoms, 48 k-points) on 16 vCPUs, summing to 1.8 h.", "Our DFT code, PBEsol+U single point (24 atoms, 32 k-points, spin-polarised): 23 s on 4 vCPUs (AMD EPYC).", "Our DFT code, PBEsol+U single point (24 atoms, 150 k-points, spin-polarised): 18 s on 16 vCPUs (AMD EPYC).", "Our DFT code, PBEsol+U relaxation (24 atoms, 32 k-points, spin-polarised, 4 steps): 12 s on 16 vCPUs (AMD EPYC).", "Our DFT code, PBEsol+U single point with band energies, 2 runs (24 atoms, 150 k-points, spin-polarised): 18 s (bands at 12 k-points) and 30 s (bands at 65 k-points) on 16 vCPUs (AMD EPYC).", "Our DFT code, PBEsol+U DFPT permittivity and Born charges with their ground state (24 atoms, 60 k-points, further k-points of its own for the field's response, spin-polarised): 97 s on 16 vCPUs (AMD EPYC).", "phonopy, phonon spectrum and thermal properties from given force constants (12 atoms): 5 s on 4 vCPUs (AMD EPYC).", "phonopy, phonon density of states from given force constants (12 atoms): 3 s on 4 vCPUs (AMD EPYC).", "phonopy, phonon dispersion from given force constants (12 atoms): 2 s on 4 vCPUs (AMD EPYC).", "Together these used 30 vCPU-hours."]}}